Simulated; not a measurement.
{"formula": "Rb2CuPdF6", "space_group": "I4/mmm", "property": "effective masses", "method": {"name": "r²SCAN without spin–orbit coupling or phonons, as the bare bands' conductivity masses, averaged over each edge's carriers at 300 K", "program": "The DFT code and BoltzTraP2 26.3.1", "known_error": "We have no test on magnets, whose masses depend strongly on the functional."}, "notes": ["A carrier's mass is the harmonic mean over directions.", "The distance to the next band is the least at one k-point, among the states within 0.1 eV of the edge.", "The moments are held in their order, which a real crystal may have lost at 300 K. Another order, even of nearly the same energy, can halve or double a heavy mass.", "The remaining notes are on the crystal's structure and ground state.", "r²SCAN can choose the wrong magnetic order, or give one to a crystal that really has none."], "caution": "Some of these results are doubtful; see the notes after them.", "values": {"electron_mass_mₑ": 2.7, "electron_masses_by_direction_mₑ": {"in the ab plane": 2.0, "along c": 8.4}, "electron_density_of_states_mass_mₑ": 4.4, "effective_density_of_conduction_states_at_300_K_per_cm3": 2.3e+20, "distance_to_the_next_conduction_band_of_its_spin_eV": 0.15, "hole_mass_mₑ": 1.5, "hole_masses_by_direction_mₑ": {"in the ab plane": 3.0, "along c": 0.74}, "hole_density_of_states_mass_mₑ": 2.7, "effective_density_of_valence_states_at_300_K_per_cm3": 1.1e+20, "distance_to_the_next_valence_band_of_its_spin_eV": 0.37}, "structure": {"cell": {"a": 5.813, "c": 8.774}, "sites": [["Rb", "4d", 0, 0.5, 0.25], ["Cu", "2a", 0, 0, 0], ["Pd", "2b", 0, 0, 0.5], ["F", "4e", 0, 0, 0.2567], ["F", "8h", 0.2345, 0.2345, 0]], "relaxed_in": "r²SCAN", "starting_structure": "a calculated one from the Materials Project"}, "ground_state": {"method": "r²SCAN", "program": "dft", "energy_above_hull_meV_per_atom": 9, "magnetic_order": "antiferromagnetic"}, "notes_on_the_results": {"notes": ["The gap of these bands, 1.04 eV, is well under HSE06's, 3.22, but HSE06 can overstate the gaps of such compounds, so either may be the nearer.", "The magnetic cell is twice as large as the crystal's primitive cell. That folds the bands, so the next band can be the same one, brought from another wavevector.", "The remaining notes are on the crystal's structure and ground state.", "The crystal's relaxation began in space group Fm-3m with 10 atoms in the primitive cell, and didn't keep that symmetry.", "Against the structure on which the magnetic orders were first compared, the lowest one's relaxation strains the crystal by up to 4.9% and shifts atoms by up to 0.12 Å.", "Without a U, the gap in r²SCAN of a compound with moments on an open d shell can be several times too narrow."]}, "run_times": {"this_property": ["r²SCAN single point with band energies, 5 runs (20 atoms, 150 k-points, spin-polarised): from 21 s (bands at 30 k-points) to 67 s (bands at 320 k-points) on 16 vCPUs (Intel Xeon), summing to 3.9 min.", "BoltzTraP2, band interpolation and Boltzmann transport (20 atoms, 8 bands, 447 irreducible k-points): 4 s on 4 vCPUs (AMD EPYC).", "Together these used 62 vCPU-minutes."]}}